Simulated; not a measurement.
{"formula": "BaTa2O6", "space_group": "Pbam", "property": "spin–orbit splittings at the band edges", "method": {"name": "r²SCAN with spin–orbit coupling", "program": "dft", "known_error": "In our tests on 11 semiconductors with no atom heavier than tellurium, r²SCAN's split-off energies were typically 5% under the measured ones (in Carrier and Wei, arXiv:cond-mat/0403409), while its gaps are usually too narrow, and its spin splittings have had only one test against measurement (Sakano et al., arXiv:1205.3005)."}, "notes": ["The bands, and so the gap, were made self-consistent with spin–orbit coupling, with no atom moved.", "The crystal has an inversion, which with time reversal keeps every level twofold, so no band's spins are split.", "Coordinates of k are in the reciprocal axes of the conventional cell.", "The remaining notes are on the crystal's structure and ground state.", "In a wide-gap oxide of Ti, V, Nb, Ta, Mo or W, the gap in r²SCAN is typically 0 to 15% below the measured edge of absorption, by our tests."], "values": {"r²SCAN_gap_without_the_coupling_eV": 3.47, "r²SCAN_gap_with_the_coupling_eV": 3.45, "valence_top_at": "zone-boundary point k = (0, 0, 0.5)", "conduction_bottom_at": "Γ", "valence_spin_splitting_meV": 0, "valence_spin_splitting_coefficient_α_eV_Å": 0, "conduction_spin_splitting_meV": 0, "conduction_spin_splitting_coefficient_α_eV_Å": 0}, "measured": ["Measured on BaTa2O6 (orthorhombic): band gap 4.1 eV."], "structure": {"cell": {"a": 6.096, "b": 10.451, "c": 3.916}, "sites": [["Ba", "2a", 0, 0, 0], ["Ta", "4h", 0.0513, 0.3503, 0.5], ["O", "4g", 0.086, 0.3474, 0], ["O", "4h", 0.1186, 0.8026, 0.5], ["O", "4h", 0.196, 0.5359, 0.5]], "relaxed_in": "r²SCAN", "starting_structure": "a guess, made by putting other elements into another crystal's structure, and relaxing or resizing it with learned potentials"}, "ground_state": {"method": "r²SCAN", "program": "dft", "energy_above_hull_meV_per_atom": 0, "magnetic_order": "none"}, "notes_on_the_results": {"notes": ["Without the coupling, neither edge is a threefold level that lies clear of the other bands, so no split-off energy is given."]}, "run_times": {"this_property": ["r²SCAN+SOC single point with band energies (18 atoms, 40 k-points, with a search for the band edges): 3.4 min on 16 vCPUs (AMD EPYC)."]}}